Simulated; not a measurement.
{"formula": "Rb2NbCl6", "space_group": "Fm-3m", "property": "magnetic ground state among collinear orders", "method": {"name": "r²SCAN+rVV10", "program": "dft", "known_error": "On insulators without a U in our tests, it told rightly whether a magnet has a net moment or is an antiferromagnet in 124 of 135, missed measured ordered moments by 0.4 μB on average, and gave an order to 9 of 22 that really have none. Its competing phases and elements may have used any of our builds. Put on one zero, their energies agreed within 0.13 meV per atom in nine of ten, but about one magnetic run in fifty ended in another state."}, "notes": ["The moments are spins alone, and a site's is that within a sphere whose radius is about 0.4 of its atom's shortest bond. That holds only a third to three quarters of a 4d or 5d ion's spin.", "Without a U, the gap in r²SCAN+rVV10 of a compound with moments on an open d shell can be several times too narrow."], "caution": "Some of these results are doubtful; see the notes after them.", "structure": {"cell": {"a": 9.951}, "sites": [["Rb", "8c", 0.25, 0.25, 0.25], ["Nb", "4a", 0, 0, 0], ["Cl", "24e", 0.2431, 0, 0]], "relaxed_in": "r²SCAN+rVV10", "starting_structure": "a calculated one from the Materials Project"}, "values": {"magnetic_order": "ferromagnetic", "kind_of_order_is_decided_in_this_method": true, "net_moment_μB_per_formula_unit": 1.0, "magnetisation_T": 0.047, "site_moments_μB": {"Nb": 0.63}, "list_of_orders_from_another_structure_or_filling": [{"order": "parallel spins", "energy_meV_per_magnetic_atom": 0}, {"order": "spins opposed in 1/3 of the Nb–Nb pairs at 7.00 Å", "energy_meV_per_magnetic_atom": 3.3}, {"order": "spins opposed in 2/3 of the Nb–Nb pairs at 7.00 Å", "energy_meV_per_magnetic_atom": 5.4}, {"order": "spins opposed in all of the Nb–Nb pairs at 7.00 Å", "energy_meV_per_magnetic_atom": 5.9}]}, "ground_state": {"method": "r²SCAN+rVV10", "program": "dft", "energy_above_hull_meV_per_atom": 0}, "notes_on_the_results": {"notes": ["By their coarse meshes of k-points, the list's energies can be several meV off.", "The runs in the list of orders had another structure, spin state or filling of the orbitals than the ground state, so their energies don't measure the coupling of its spins.", "In a separate calculation of its elastic constants at 0 K, a strain lowered the structure's energy, so it came out mechanically unstable. These values are for it undistorted.", "This is the lowest state found from 12 collinear starts. The list's distances and energies, per Nb, are from rougher runs with fewer k-points, on one structure close to the final one. With the two compared states relaxed and with the full k-points, the best other state (spins opposed in 2/3 of the pairs at 7.00 Å) lies 2.6 meV per Nb higher.", "Parallel spins gain 100 meV per Nb on leaving the crystal's symmetry, under which the electrons share a degenerate level's orbitals equally. That comes from filling some of those orbitals rather than others, together with the distortion, and mostly from the filling if the atoms hardly move.", "A distortion to a lower symmetry strains the crystal by up to 1.0% and shifts atoms by up to 0.01 Å, which is averaged out in the structure that is given."]}}